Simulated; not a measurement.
{"formula": "KErS2", "space_group": "R-3m", "property": "Seebeck coefficient against doping and temperature", "of": {"carriers": "electrons"}, "method": {"name": "Boltzmann equation at a constant relaxation time, on HSE06's bands without spin–orbit coupling, as our own script fitted them to its levels and r²SCAN's", "program": "Our DFT code and BoltzTraP2 26.3.1", "known_error": "In our only tests with gaps over 1 eV in r²SCAN, on three oxides and TiCoSb, whose gaps reach 2.2 eV, it fell short of all 14 measured coefficients, typically by a third. Those tests were with spin–orbit coupling."}, "notes": ["BoltzTraP2 interpolated the bands from 279 k-points that symmetry leaves distinct, and misses further points near the edges by about 1 meV.", "Each mass is that of one parabolic band with as many electrons and the same conductivity or Seebeck coefficient.", "The values without an axis are for grains of all orientations side by side.", "While one sign of carrier conducts, the coefficient depends on how the relaxation time changes with energy, and not on its length. The second set of values has scattering in proportion to the density of states, which in doped crystals missed measurements by more, nearly always falling short, and sometimes had the wrong sign.", "The highest power factor is sought among the dopings of 10¹⁷ to 10²¹ per cm³ that give the coefficient the carriers' own sign, and leave the Fermi level within 0.5 eV of the gap.", "Doping only moves the Fermi level in the static crystal's bands, which is crude at 10²¹ per cm³. Phonon drag and polarons are left out, and whether the crystal can be so doped or so heated isn't calculated.", "The remaining notes are on the crystal's structure and ground state.", "Er is calculated as trivalent, with its 4f electrons held in the core, so their moment and levels are left out. Its PAW file is pslibrary's, regenerated with an added f projector that was set by agreement with VASP.", "The gap in r²SCAN+rVV10 is usually too narrow, but the 4f levels that are left out, above all Pr's and Tb's, can really lie inside a wide gap, and make the real one narrower still."], "caution": "Some of these results are doubtful; see the notes after them.", "structure": {"cell": {"a": 3.978, "c": 21.777}, "sites": [["K", "3a", 0, 0, 0], ["Er", "3b", 0, 0, 0.5], ["S", "6c", 0, 0, 0.2341]], "relaxed_in": "r²SCAN+rVV10", "starting_structure": "a measured one from the Crystallography Open Database"}, "values": {"net_doping_per_cm3": [1e+18, 1e+19, 1e+20, 1e+21], "seebeck_coefficient_microvolt_per_K": {"300 K": [-530, -334, -152, -41], "600 K": [-621, -424, -232, -81], "900 K": [-676, -478, -283, -115]}, "seebeck_coefficient_with_scattering_by_density_of_states_microvolt_per_K": {"300 K": [-480, -285, -114, -22], "600 K": [-571, -374, -185, -46], "900 K": [-623, -425, -232, -72]}, "seebeck_coefficient_by_axis_microvolt_per_K": {"a": {"300 K": [-531, -335, -153, -42], "600 K": [-623, -425, -233, -84], "900 K": [-679, -481, -287, -120]}, "c": {"300 K": [-528, -332, -150, -37], "600 K": [-616, -418, -226, -70], "900 K": [-664, -466, -271, -95]}}, "conductivity_over_relaxation_time_1e18_per_ohm_m_s": {"300 K": [0.054, 0.54, 5.3, 48], "600 K": [0.052, 0.52, 5.1, 47], "900 K": [0.05, 0.5, 5.0, 46]}, "conductivity_over_relaxation_time_by_axis_1e18_per_ohm_m_s": {"a": {"300 K": [0.061, 0.61, 6.0, 56], "600 K": [0.059, 0.59, 5.9, 55], "900 K": [0.058, 0.58, 5.7, 55]}, "c": {"300 K": [0.04, 0.4, 3.9, 33], "600 K": [0.038, 0.38, 3.7, 31], "900 K": [0.035, 0.35, 3.4, 29]}}, "fermi_level_above_the_conduction_band_bottom_eV": {"300 K": [-0.1, -0.03, 0.05, 0.25], "600 K": [-0.25, -0.12, 0.01, 0.25], "900 K": [-0.42, -0.24, -0.05, 0.23]}, "conductivity_mass_in_electron_masses": {"300 K": [0.52, 0.52, 0.53, 0.59], "600 K": [0.54, 0.54, 0.55, 0.6], "900 K": [0.56, 0.56, 0.57, 0.61]}, "seebeck_mass_in_electron_masses": {"300 K": [1.3, 1.3, 1.3, 1.4], "600 K": [1.3, 1.3, 1.4, 1.4], "900 K": [1.4, 1.4, 1.4, 1.4]}, "highest_power_factor_over_relaxation_time_1e10_W_per_m_K2_s": {"300 K": 12, "600 K": 34, "900 K": 62}, "doping_at_that_power_factor_per_cm3": {"300 K": 1e+20, "600 K": 4e+20, "900 K": 7e+20}, "seebeck_coefficient_at_that_power_factor_microvolt_per_K": {"300 K": -129, "600 K": -136, "900 K": -134}, "gap_of_these_bands_eV": 3.26}, "ground_state": {"method": "r²SCAN+rVV10", "program": "our DFT code", "energy_above_hull_meV_per_atom": 0, "magnetic_order_without_4f_moments": "none"}, "notes_on_the_results": {"notes": ["The bands are r²SCAN's, corrected by a fit to HSE06's own levels at 58 k-points. Near the edges the fit misses a point that is left out of it by about 1 meV, on average.", "The bands have a gap of 3.26 eV, against a gap of 2.70 eV in r²SCAN. The 4f electrons of Er are held in the core. That leaves out their moments, which would scatter the carriers, and their levels, which may lie in the gap and trap them.", "Within 0.3 eV of their bottom, the conduction bands have minima at the zone-boundary point k = (0, 0.5, 1) (3 valleys). Here k is in the reciprocal axes of the conventional cell. Valleys with a barrier of under 15 meV between them count as one.", "These bands leave out spin–orbit coupling, which our DFT code can't give with the PAW files that we made to hold 4f in the core. It would change the coefficient wherever it splits or moves a band's edge. In VASP's r²SCAN, the bands have a gap of 2.65 eV with it, and a gap of 2.72 eV without."]}, "run_times": {"this_property": ["Our DFT code, r²SCAN single point, 2 runs (4 atoms): 6 s (108 k-points) and 8 s (400 k-points) on 4 vCPUs (AMD EPYC).", "Our DFT code, r²SCAN single point with band energies, 6 runs (4 atoms, 108 k-points): from 5 s (bands at 10 k-points) to 9 s (bands at 136 k-points) on 4 vCPUs (AMD EPYC), summing to 45 s.", "Gaussian-process model of a hybrid's correction to the bands, 3 runs: 1 to 2 s each on 4 vCPUs (AMD EPYC), summing to 4 s.", "Our DFT code, HSE06 single point with band energies, 2 runs (4 atoms, 50 k-points, light settings): 55 s (bands at 20 k-points) and 1.7 min (bands at 28 k-points) on 16 vCPUs (AMD EPYC).", "BoltzTraP2, band interpolation and Boltzmann transport (4 atoms, 4 bands, 279 irreducible k-points): 6 s on 4 vCPUs (AMD EPYC).", "BoltzTraP2, band interpolation and search for valleys (4 atoms, 4 bands, 279 irreducible k-points): 4 s on 4 vCPUs (AMD EPYC).", "Together these used 46 vCPU-minutes."]}}